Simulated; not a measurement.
{"formula": "Ti4PdBi", "space_group": "C2/m", "property": "orbital make-up of the electronic states", "method": {"name": "r²SCAN, with Löwdin's projections of the states", "program": "our DFT code", "known_error": "In our tests on 61 crystals, our DFT code and VASP agreed within 0.05 eV on a centre and 1 point on a share nine times in ten, but another choice of orbitals often changes a share by 10 to 60% of itself, and typically moves a centre by 0.1 eV, or by 0.3 for an early metal's d and 0.7 for a metal's p."}, "notes": ["Our DFT code projects the states on free atoms' orbitals, made orthogonal by Löwdin's method, and our own script averages over energy, so counts and shares are approximate.", "A shell's centre is the mean energy of the middle 80% of its filled states, over all its element's atoms, and its marks are the means around their 10% and 90% points. Its count includes its share of the bonds, so a formally empty shell has one too.", "Energies are from the Fermi level, and states are counted down to −12 eV, or −17 for Ti 3d, Bi 6s and Bi 6p. A shell may have gaps between its marks, so its centre is a mean and needn't be a level. Weight in a distant band can pull a mark far out, and the centre too.", "Densities of states are of both spins, and are converged to about 5%, except beside narrow peaks and in dips. Those at the Fermi level are averaged over about 0.1 eV, so beside a steep edge they take in its tail.", "The rest of the states lies in shells that aren't named, such as most elements' outer s, or in no orbital, as between the atoms. Most metals' empty p shells aren't projected on, so their neighbours' counts and shares take in part of that weight.", "These states are calculated without spin–orbit coupling, which would split Bi 6p."], "caution": "The crystal's structure or ground state is in some doubt; see the notes after the results.", "values": {"filled_shells": {"Ti 3d": {"electrons_per_atom": 2.9, "centre_eV": -1.44, "lower_mark_eV": -4.0, "upper_mark_eV": -0.3}, "Pd 4d": {"electrons_per_atom": 9.2, "centre_eV": -3.78, "lower_mark_eV": -4.5, "upper_mark_eV": -2.2}, "Bi 6s": {"electrons_per_atom": 1.7, "centre_eV": -11.97, "lower_mark_eV": -12.9, "upper_mark_eV": -7.2}, "Bi 6p": {"electrons_per_atom": 3.7, "centre_eV": -3.89, "lower_mark_eV": -5.8, "upper_mark_eV": -1.2}}, "states_at_the_fermi_level_per_eV_per_atom": 0.87, "mean_states_per_eV_per_atom_in_ranges_from_the_fermi_level": {"−1.5 to 0 eV": 1.12, "−0.3 to 0 eV": 0.81, "0 to 0.3 eV": 1.11, "0 to 1.5 eV": 1.2}, "shares_at_the_fermi_level_percent": {"Ti 3d": 82, "Pd 4d": 6, "Bi 6p": 2, "the rest": 10}, "states_at_the_fermi_level_per_eV_per_atom_of_its_element": {"Ti 3d": 1.07, "Pd 4d": 0.34, "Bi 6s": 0.023, "Bi 6p": 0.1}}, "structure": {"cell": {"a": 9.989, "b": 3.39, "c": 6.635, "beta": 108.78}, "sites": [["Ti", "4i", 0.3271, 0, 0.6832], ["Ti", "4i", 0.338, 0, 0.1458], ["Pd", "2a", 0, 0, 0], ["Bi", "2c", 0, 0, 0.5]], "relaxed_in": "r²SCAN", "starting_structure": "a calculated one from the Alexandria database"}, "ground_state": {"method": "r²SCAN", "program": "our DFT code", "energy_above_hull_meV_per_atom": 98, "magnetic_order": "ferromagnetic", "kind_of_order_is_decided_in_this_method": false}, "notes_on_the_results": {"notes": ["Within 1.5 eV of the Fermi level the density of states, per eV and atom and averaged over about 0.1 eV, is highest (2.17) at −0.95 eV. It stays above half of that from −1.28 to −0.73 eV. Within 1.5 eV of the Fermi level it is lowest (0.59) at −0.40 eV.", "The remaining notes are on the crystal's structure and ground state.", "The magnetic order is undecided, since the lowest states are too close to rank with confidence. DFT often gives a metal weak moments that the real one lacks, so this one's may not be real."]}, "run_times": {"this_property": ["Our DFT code, r²SCAN single point with density of states (6 atoms, 726 k-points, 4,851-point k-mesh for the density of states, spin-polarised): 87 s on 16 vCPUs (AMD EPYC)."]}}